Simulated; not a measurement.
{"formula": "TiFeGa", "space_group": "P-62m", "property": "relaxed structure and formation energy", "method": {"name": "r²SCAN", "program": "dft", "known_error": "On magnetic metals in our tests, it missed measured formation enthalpies by 0.08 eV per atom and volumes by 2% on average. Its competing phases and elements may have used any of our builds. Put on one zero, their energies agreed within 0.13 meV per atom in nine of ten, but about one magnetic run in fifty ended in another state."}, "notes": ["A learned potential took the relaxation's first steps, and DFT finished it. No distortion of lower symmetry was looked for, except any that an order of spins or orbitals brings, so the crystal may be unstable against one.", "The hull is built from a list of measured and predicted phases of these elements, in the same method. Most of those were relaxed by a learned potential and then loosely by DFT, which in a few left the potential's cell as it was.", "In our tests the cohesive energies of 22 transition metals missed by 0.4 eV per atom on average, and a compound carries its elements' errors in proportion.", "The states at the Fermi level are averaged over about 0.1 eV.", "A label such as Fe1 counts that element's sites, in the structure's order.", "The formation energy is relative to ω-Ti (lower in r²SCAN than its usual form), ferromagnetic bcc Fe and α-Ga.", "Our list of phases has no other structure of this formula, so none was compared.", "r²SCAN puts the magnetic metals Cr, Fe and Co too low in energy beside many of their compounds, so one that has been made can seem unstable, most of all where that element is among its competing phases. In our tests, the formation energies of CoSb, Co₂P, Zr₂Co, HfCo₂, FeGe, FeSi and Cr₃Si lay about 0.1 to 0.2 eV per atom above measured ones, but those of Pt's alloys with Cr or Fe (CrPt₃, FePt, FePt₃ and Fe₃Pt) lay about as far below.", "r²SCAN can give a metal moments that are too large, or that the real one lacks, and can choose the wrong order."], "caution": "Some of these results are doubtful; see the notes after them.", "structure": {"cell": {"a": 7.263, "c": 2.779}, "sites": [["Ti", "3f", 0.3646, 0, 0], ["Fe", "1a", 0, 0, 0], ["Fe", "2d", "1/3", "2/3", 0.5], ["Ga", "3g", 0.6993, 0, 0.5]], "relaxed_in": "r²SCAN", "before_relaxation": {"source": "a calculated one from the Alexandria database", "space_group": "P-62m", "cell": {"a": 6.892, "c": 3.004}, "sites": [["Ti", "3f", 0.388, 0, 0], ["Fe", "1a", 0, 0, 0], ["Fe", "2d", "1/3", "2/3", 0.5], ["Ga", "3g", 0.7201, 0, 0.5]]}}, "values": {"formation_energy_eV_per_atom": -0.259, "energy_above_hull_meV_per_atom": 114, "cohesive_energy_eV_per_atom": 4.32, "band_gap_eV": 0.0, "states_at_fermi_level_per_eV_per_atom": 0.48, "unenhanced_sommerfeld_coefficient_mJ_per_K2_per_mol_of_atoms": 1.14, "density_g_per_cm3": 6.81, "volume_Å3_per_atom": 14.11, "magnetic_order": "antiferromagnetic", "kind_of_order_is_decided_in_this_method": false, "net_moment_μB_per_formula_unit": 0.0, "dimensions_of_bonding": 3, "is_polar": false, "nearest_neighbours_Å": {"Fe–Ga": 2.55, "Ti–Fe": 2.65}, "neighbours": {"Ti": "5 Fe (1 at 2.65 and 4 at 2.70 Å), 2 Ti at 2.78 Å and 6 Ga (2 at 2.80 and 4 at 2.82 Å)", "Fe1": "6 Ga at 2.59 Å, 3 Ti at 2.65 Å and 2 Fe at 2.78 Å", "Fe2": "3 Ga at 2.55 Å, 6 Ti at 2.70 Å and 2 Fe at 2.78 Å", "Ga": "4 Fe (2 at 2.55 and 2 at 2.59 Å), 2 Ga at 2.78 Å and 6 Ti (2 at 2.80 and 4 at 2.82 Å) [anticuboctahedron]"}, "lowest_mixture_of_other_formulas": [{"formula": "Ti2Fe3Ga", "space_group": "P6_3/mmc", "share_of_atoms": 0.556, "formation_energy_eV_per_atom": -0.316, "structure_is_by_analogy": true}, {"formula": "Ti2Ga3", "space_group": "P4/m", "share_of_atoms": 0.37, "formation_energy_eV_per_atom": -0.507, "structure_is_from": "the Materials Project"}, {"formula": "Fe3Ga", "space_group": "Pm-3m", "share_of_atoms": 0.074, "formation_energy_eV_per_atom": -0.126, "structure_is_from": "the Materials Project"}], "energy_above_that_mixture_meV_per_atom": 114}, "notes_on_the_results": {"notes": ["The magnetic order is undecided, since the lowest states are too close to rank with confidence.", "In its magnetic order, a distortion strains the crystal by up to 0.4% and shifts atoms by up to 0.06 Å, which is averaged out in the structure that is given."]}, "run_times": {"relaxation_and_ground_state": ["The learned potential PET-OMat, first guess at the structure, which DFT may not use (9 atoms): 8 s on 4 vCPUs (AMD EPYC).", "r²SCAN single point, 11 runs (9 atoms, spin-polarised): from 66 s (128 k-points) to 8.2 min (504 k-points, light settings) on 4 vCPUs (Intel Xeon), summing to 29 min.", "r²SCAN relaxation (9 atoms, 468 k-points, spin-polarised, 8 steps): 2.4 min on 16 vCPUs (Intel Xeon).", "r²SCAN single point, 9 runs (9 atoms): from 11 s (468 k-points, light settings) to 83 s (833 k-points, spin-polarised) on 4 vCPUs (Intel Xeon), summing to 6.2 min.", "r²SCAN single point, 14 runs (spin-polarised): from 18 s (18 atoms, 252 k-points, light settings) to 61 s (18 atoms, 408 k-points) on 16 vCPUs (Intel Xeon), summing to 8.1 min.", "r²SCAN relaxation, 4 runs (spin-polarised): from 19 s (9 atoms, 351 k-points, 5 steps) to 95 s (18 atoms, 195 k-points, 11 steps) on 16 vCPUs (Intel Xeon), summing to 3.8 min.", "r²SCAN single point with band energies (18 atoms, 360 k-points, bands at 187 k-points, spin-polarised): 1.8 min on 16 vCPUs (Intel Xeon).", "Together these used 6.7 vCPU-hours."]}}